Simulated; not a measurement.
{"formula": "MnRh3Al4", "space_group": "Pmmm", "property": "magnetocrystalline anisotropy and orbital moments", "method": {"name": "r²SCAN with spin–orbit coupling, in the projected form, by second variation, summed by tetrahedra", "program": "dft", "known_error": "On 20 ferromagnetic metals in our tests, given their measured structures and orders, it had the measured easy direction for 16 and the anisotropy constant within a factor of two for 10, but another order can reverse its sign. r²SCAN has no unique form for spins that can tilt. On 60 random magnets with small cells, in the DFT code but with smearing, older PAW data and coarser k-meshes, the spin–orbit part in its multicollinear form, which we trust less, differed from the projected form's by a median of 21%, and had the other sign for 6. In the projected form, second variation came within 10% of self-consistent runs for 56 of the 58 of those that had both."}, "notes": ["The anisotropy is for 0 K, and includes the dipolar energy. We haven't tested the orbital moments against measurements.", "An element's sites are numbered as they come in the structure.", "The remaining notes are on the crystal's structure and ground state.", "r²SCAN can give a metal moments that are too large, or that the real one lacks, and can choose the wrong order."], "structure": {"cell": {"a": 2.992, "b": 4.22, "c": 8.463}, "sites": [["Mn", "1a", 0, 0, 0], ["Rh", "1c", 0, 0, 0.5], ["Rh", "2r", 0, 0.5, 0.2478], ["Al", "1f", 0.5, 0.5, 0], ["Al", "1h", 0.5, 0.5, 0.5], ["Al", "2s", 0.5, 0, 0.254]], "relaxed_in": "r²SCAN", "starting_structure": "a calculated one from the Alexandria database"}, "values": {"anisotropy_constant_MJ_per_m3": 0.34, "anisotropy_energy_meV_per_magnetic_atom": 0.23, "easy_axis": "a", "hard_axis": "b", "direction_is_clear_of_the_k_point_error": true, "orbital_moments_μB": {"spins along a": {"Mn": 0.009, "Rh1": 0.004}, "spins along c": {"Mn": 0.027, "Rh1": 0.004}}}, "ground_state": {"method": "r²SCAN", "program": "dft", "energy_above_hull_meV_per_atom": 39, "magnetic_order": "antiferromagnetic"}, "notes_on_the_results": {"notes": ["In the calculated order, spins are parallel out to 2.99 Å, and opposed in all of the Mn–Mn pairs at 4.22 Å and in all at 5.17 Å. The real crystal's pattern can be another.", "Spin–orbit coupling is added to the collinear state by second variation. In r²SCAN the spin moments within atomic spheres are Mn ±3.15, Rh1 ±0.10 μB.", "The easiest direction is a. Spins along c cost 0.226 meV per magnetic atom more, and along b, the hardest, 0.378. The barrier between the first two is K = 0.339 MJ/m³, to within about 0.040 from the k-points and how they are summed.", "In meV per magnetic atom, the energy along c less that along a is made of +0.235 from spin–orbit coupling in second variation with smearing, −0.053 from removing the smearing and +0.045 from the dipolar fields between the atoms (without a sample's shape). Half the change in each element's spin–orbit energy is Mn −0.006, Rh +0.233, Al +0.019. That splits what two elements cause together equally between them, and would add up to the first part if second order were exact.", "Orbital moments are means over a site's atoms, projected on orthogonalised (Löwdin) atomic orbitals, in second variation, and positive where parallel to the atom's spin.", "The dipolar part is summed over the spin density of the run without spin–orbit coupling. It leaves out each atom's field on itself, taking an atom to be all the points that lie nearest to it. With touching spheres as the atoms, it would be +0.039 meV per magnetic atom, in place of +0.045.", "In its projected form, r²SCAN sees the spin density only along the direction that is being tested, so a tilt of the spins away from that direction has no exchange field.", "The finest k-mesh has 2,160 points. The directions' energies are summed on it by tetrahedra, which have no smearing but converge more slowly with the k-mesh. The density, the spin and orbital moments and the elements' shares have a Gaussian smearing of 0.1 eV. The PAW data and the cutoff, of 528 eV, are the defaults of the DFT code."]}, "run_times": {"this_property": ["r²SCAN single point (16 atoms, 270 k-points, spin-polarised): 25 s on 8 vCPUs (Intel Xeon).", "NumPy and SciPy, dipolar sum over the spin density: 6 s on 8 vCPUs (Intel Xeon).", "r²SCAN single point with force-theorem magnetic anisotropy, continued from the converged state (16 atoms, 270 k-points, 2,160-point k-mesh for the non-self-consistent bands, spin-polarised): 4.0 min on 8 vCPUs (Intel Xeon).", "Together these used 36 vCPU-minutes."]}}